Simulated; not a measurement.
{"formula": "AgTaS2", "space_group": "P6_3/mmc", "property": "relaxed structure and formation energy", "method": {"name": "r²SCAN", "program": "dft", "known_error": "On compounds other than oxides and halides in our tests, it missed measured formation enthalpies by 0.06 eV per atom and volumes by 1.6% on average. Its competing phases and elements may have used any of our builds. Put on one zero, their energies agreed within 0.13 meV per atom in nine of ten, but about one magnetic run in fifty ended in another state."}, "notes": ["A learned potential took the relaxation's first steps, and DFT finished it. No distortion of lower symmetry was looked for, except any that an order of spins or orbitals brings, so the crystal may be unstable against one.", "The values with spin–orbit coupling rest on a further run, with no atom moved. All the others leave it out.", "The hull is built from a list of measured and predicted phases of these elements, in the same method. Most of those were relaxed by a learned potential and then loosely by DFT, which in a few left the potential's cell as it was.", "In our tests the cohesive energies of 22 transition metals missed by 0.4 eV per atom on average, and a compound carries its elements' errors in proportion.", "The states at the Fermi level are averaged over about 0.1 eV.", "The formation energy is relative to fcc Ag, bcc Ta and orthorhombic S₈.", "Our list of phases has no other structure of this formula, so none was compared.", "r²SCAN puts Cu's and Ag's filled d levels too high, so such a compound's gap is typically 0.6 to 1.1 eV too narrow, and can close."], "values": {"formation_energy_eV_per_atom": -0.895, "energy_above_hull_meV_per_atom": 18, "cohesive_energy_eV_per_atom": 5.08, "band_gap_eV": 0.0, "states_at_fermi_level_per_eV_per_atom": 0.14, "unenhanced_sommerfeld_coefficient_mJ_per_K2_per_mol_of_atoms": 0.32, "density_g_per_cm3": 7.75, "volume_Å3_per_atom": 18.9, "magnetic_order": "none", "formation_energy_with_spin_orbit_eV_per_atom": -0.889, "band_gap_with_spin_orbit_eV": 0.0, "states_at_fermi_level_with_spin_orbit_per_eV_per_atom": 0.14, "dimensions_of_bonding": 3, "is_polar": false, "nearest_neighbours_Å": {"Ag–S": 2.4, "Ta–S": 2.47}, "neighbours": {"Ag": "2 S at 2.40 Å (180° apart)", "Ta": "6 S at 2.47 Å and 6 Ta at 3.32 Å [TaS₆ trigonal prism]", "S": "1 Ag at 2.40 Å and 3 Ta at 2.47 Å"}, "shortest_distances_of_other_pairs_Å": {"Ag–Ag": 3.32}, "lowest_mixture_of_other_formulas": [{"formula": "AgTa4S8", "space_group": "P6_3/mmc", "share_of_atoms": 0.812, "formation_energy_eV_per_atom": -1.124, "structure_is_by_analogy": true}, {"formula": "Ag", "share_of_atoms": 0.188}], "energy_above_that_mixture_meV_per_atom": 18}, "structure": {"cell": {"a": 3.325, "c": 15.797}, "sites": [["Ag", "2a", 0, 0, 0], ["Ta", "2c", "1/3", "2/3", 0.25], ["S", "4e", 0, 0, 0.152]], "relaxed_in": "r²SCAN", "before_relaxation": {"source": "a calculated one, made by putting other elements into a structure from the Materials Project or the Crystallography Open Database and relaxing it with the learned potential PET-OMat", "space_group": "P6_3/mmc", "cell": {"a": 3.326, "c": 15.999}, "sites": [["Ag", "2a", 0, 0, 0], ["Ta", "2c", "1/3", "2/3", 0.25], ["S", "4e", 0, 0, 0.1524]]}}, "notes_on_the_results": {"notes": ["Through its 6 S, Ta shares edges with 6 Ta. That count leaves out Ag.", "The relaxed crystal is itself among the listed phases, one from Alexandria.", "No lower state came from starting with parallel spins.", "It has no gap, as the valence and conduction bands overlap, by at least 0.29 eV.", "With spin–orbit coupling it has no gap, as the valence and conduction bands overlap by at least 0.44 eV. Without it there is none, as they overlap by at least 0.29 eV. The two overlaps come from different k-points, so a change in them needn't all be the coupling's."]}, "run_times": {"relaxation_and_ground_state": ["r²SCAN single point, 5 runs (8 atoms): from 4 s (363 k-points, light settings) to 19 s (900 k-points) on 4 vCPUs (Intel Xeon), summing to 53 s.", "r²SCAN relaxation, 2 runs (8 atoms): 13 s (162 k-points, 5 steps) and 13 s (363 k-points, 4 steps) on 4 vCPUs (Intel Xeon).", "r²SCAN single point with band energies, 3 runs (8 atoms, 432 k-points): from 7 s (bands at 26 k-points) to 13 s (bands at 150 k-points) on 4 vCPUs, summing to 27 s.", "r²SCAN single point with band energies (8 atoms, 432 k-points, bands at 410 k-points): 10 s on 16 vCPUs (AMD EPYC).", "r²SCAN single point with density of states (8 atoms, 162 k-points, 1,296-point k-mesh for the density of states): 12 s on 4 vCPUs (Intel Xeon Platinum 8375C).", "r²SCAN+SOC single point with density of states (8 atoms, 162 k-points, 1,296-point k-mesh for the density of states): 26 s on 4 vCPUs (Intel Xeon 6975P-C).", "r²SCAN+SOC single point with band energies (8 atoms, 162 k-points, bands at 11 k-points): 12 s on 4 vCPUs (AMD EPYC).", "Together these used 13 vCPU-minutes."]}}